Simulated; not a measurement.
{"formula": "InGeSe3", "space_group": "P-31m", "property": "band gap under pressure", "method": {"name": "r²SCAN+rVV10, from cells of slightly less and more volume with the shape and atoms relaxed, at 0 K", "program": "dft", "known_error": "In our tests of r²SCAN on nine mostly stiff crystals without moments, the gap's dE/d ln V was on average 1.0 eV from the measured one and its dE/dP 7 meV per GPa, though a soft crystal's error per GPa can be many times that."}, "notes": ["Its molecules, chains or layers are only weakly bound to one another, so the modulus, and any slope per GPa, is rough."], "caution": "The crystal's structure or ground state is in some doubt; see the notes after the results.", "structure": {"cell": {"a": 6.6, "c": 6.791}, "sites": [["In", "2c", "1/3", "2/3", 0], ["Ge", "2e", 0, 0, 0.174], ["Se", "6k", 0.3459, 0, 0.2621]], "relaxed_in": "r²SCAN+rVV10", "starting_structure": "a calculated one, made by putting other elements into a structure from the Materials Project or the Crystallography Open Database and relaxing it with the learned potential PET-OMat"}, "values": {"gap_slope_with_pressure_meV_per_GPa": -64.0, "gap_slope_with_log_volume_eV": 1.66, "least_direct_gap_slope_with_log_volume_eV": -1.17, "hydrostatic_bulk_modulus_GPa": 26.0}, "ground_state": {"method": "r²SCAN+rVV10", "program": "dft", "energy_above_hull_meV_per_atom": 0, "band_gap_eV": 1.03, "magnetic_order": "none"}, "notes_on_the_results": {"notes": ["With 2% less and more volume (steps of 0.02 in ln V), and the shape and atoms relaxed, the pressure changes by +0.58 and −0.46 GPa, which is a bulk modulus of 26.0 GPa. Each 1% of volume changes a by 0.13% and c by 0.74%.", "The r²SCAN+rVV10 gap changes by −34 meV when squeezed and by +33 meV when stretched, so dE/d ln V is 1.66 eV and dE/dP is −64.0 meV per GPa.", "The least direct gap changes by +27 meV when squeezed and by −20 meV when stretched, so its dE/d ln V is −1.17 eV and its dE/dP is 44.9 meV per GPa.", "The remaining notes are on the crystal's structure and ground state.", "At its size, the gap in r²SCAN+rVV10 is typically 20 to 40% too narrow, by our tests, and can be under half the real one."]}, "run_times": {"this_property": ["r²SCAN+rVV10 relaxation in a fixed cell, 5 runs (10 atoms, 192 k-points): from 21 s (2 steps) to 47 s (6 steps) on 16 vCPUs, summing to 2.8 min.", "r²SCAN+rVV10 single point with band energies, 3 runs (10 atoms, bands at 34 k-points): from 13 s (4×4×4 k-mesh) to 16 s (5×5×5 k-mesh) on 4 vCPUs (AMD EPYC), summing to 42 s.", "Together these used 48 vCPU-minutes."]}}